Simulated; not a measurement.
{"formula": "AgAlS2", "space_group": "I-42d", "property": "lattice thermal conductivity", "of": {"temperature_K": 600}, "method": {"name": "the phonons' Boltzmann equation with three-phonon, four-phonon and isotope scattering, and wave-like tunnelling between branches, on forces from r²SCAN", "program": "The DFT code, phono3py 4.13 and FourPhonon 1.3, with our own scripts for the force constants", "known_error": "In our tests near 300 K, some in PBEsol, crystals that were too anharmonic for this method or had imaginary modes came out at 0.3 to 4 times the measured value."}, "notes": ["Wavevectors q are in the reciprocal axes of the conventional cell.", "The remaining notes are on the crystal's structure and ground state.", "r²SCAN puts Cu's and Ag's filled d levels too high, so such a compound's gap is typically 0.6 to 1.1 eV too narrow, and can close."], "caution": "Some of these results are doubtful; see the notes after them.", "values": {"conductivity_W_per_m_K": null}, "structure": {"cell": {"a": 5.731, "c": 10.342}, "sites": [["Ag", "4a", 0, 0, 0], ["Al", "4b", 0, 0, 0.5], ["S", "8d", 0.2952, 0.25, 0.125]], "relaxed_in": "r²SCAN", "starting_structure": "a measured one from the Crystallography Open Database"}, "ground_state": {"method": "r²SCAN", "program": "dft", "energy_above_hull_meV_per_atom": 0, "magnetic_order": "none"}, "notes_on_the_results": {"notes": ["The conductivity isn't settled, since at 600 K the calculated widths of its phonons are on average 9.9% of their frequencies, and we trust this perturbation theory only up to 8%. The fitted force constants give no imaginary phonon.", "The solution itself came to 0.64 W/(m K), as a mean over directions. That and the figures below may be far off, and count as no values. In our tests, crystals that were too anharmonic mostly came out at 0.4 to 0.9 times their measured conductivities, but CuI at 4 times. The force constants were fitted to the forces in 140 randomly displaced supercells, with Born charges found by perturbation theory with r²SCAN.", "By direction, the solution came to 0.64 W/(m K) in the plane of a and b, and 0.64 along c.", "The heat capacity is 1.88 MJ/(m³ K). In displacements as large as classical thermal motion's, the cubic forces are 29% of the harmonic ones. The strongest bonds set that figure, which says little of a loosely held atom. Over all the modes, most of which carry little heat, the phonons' widths are on average 9.9% of their frequencies. Four-phonon collisions make 42% of the scattering of those that carry the heat.", "Half of the heat is carried by phonons below 45 cm⁻¹, and nine tenths below 346, in a spectrum that reaches 490 and whose widest gap runs from 253 to 293. Half is carried by free paths of over 1.6 nm, in modes that hold 2.7% of the heat capacity. Half is carried by phonons that are faster than 1.6 km/s, and half by those that live longer than 1.5 ps. These medians follow whichever modes still carry the heat, so more scattering can raise them.", "By frequency, in steps of 50 cm⁻¹ from zero, the shares of the heat are 55, 11, 10, 5, 3, 0, 7, 3 and 2%, with 4% above 450. By branch, counted from the lowest at each wavevector, the first 6 carry 20, 21, 10, 4, 5 and 4%, and the other 18 together 36%.", "These are the 8 modes with the largest shares of the heat on this mesh of 1,210 wavevectors, each with its number of equivalent wavevectors, its frequency, speed and lifetime, and their joint share: branch 2 at q = (1/11, 0, 0), ×4, 13 cm⁻¹, 2.4 km/s, 35 ps, 7.1%; branch 1 at q = (1/11, 0, 1/5), ×8, 15 cm⁻¹, 1.7 km/s, 20 ps, 4.1%; branch 3 at q = (1/11, 0, 0), ×4, 25 cm⁻¹, 4.6 km/s, 5.0 ps, 3.6%; branch 1 at q = (1/11, 1/11, 1/5), ×8, 19 cm⁻¹, 1.7 km/s, 13 ps, 2.3%; branch 1 at q = (1/11, 0, 0), ×4, 12 cm⁻¹, 2.2 km/s, 12 ps, 2.0%; branch 3 at q = (0, 0, 1/5), ×2, 28 cm⁻¹, 3.7 km/s, 6.3 ps, 2.0%; branch 2 at q = (2/11, 1/11, 1/5), ×16, 28 cm⁻¹, 2.0 km/s, 4.6 ps, 1.8%; branch 2 at q = (1/11, 0, 1/5), ×8, 22 cm⁻¹, 2.2 km/s, 4.3 ps, 1.4%. The modes nearest Γ also stand for the longer waves that the mesh misses, so their shares, and those of the lowest frequencies, depend on the mesh. The four-phonon rates are sampled at random, so the lifetime and share of a mode that is scattered mostly that way can be far off.", "It would be 61% higher without four-phonon scattering, the same with one isotope of each element, and the same by relaxation times. Tunnelling between modes gives 40% of it, or 0.26 W/(m K), which is left out of the shares of the heat above. Tunnelling isn't calculated again for any figure in grains, with one isotope or without four-phonon scattering. Our own correction for the longest sound waves, which phono3py's mesh samples poorly, gives 6% of the conductivity. In grains of 100 nm, whose walls scatter every phonon, it is 0.60 W/(m K), or 94% as much.", "At 600 K its phonons are strongly damped. Heat then also shifts their frequencies, which is left out, and can change the value by a third or more.", "A separate calculation of its harmonic spectrum, by frozen waves, found no imaginary mode at its own wavevectors."]}, "run_times": {"this_property": ["Drawing of randomly displaced supercells: 1 s on 4 vCPUs (AMD EPYC).", "r²SCAN single point, 68 runs: from 6 s (40 atoms, 2×2×2 k-mesh) to 24 s (40 atoms, 9 k-points) on 16 vCPUs, summing to 12 min.", "r²SCAN single point, 76 runs: from 9 s (24 atoms, 12 k-points) to 39 s (32 atoms, 12 k-points) on 4 vCPUs (AMD EPYC), summing to 23 min.", "r²SCAN DFPT permittivity and Born charges with their ground state (8 atoms, 5×5×5 k-mesh, 6×6×6 k-mesh for the field's response in a reduced basis): 97 s on 16 vCPUs (Intel Xeon).", "phono3py and FourPhonon, phonon Boltzmann transport with three-phonon scattering and randomly sampled four-phonon processes, after a fit of force constants to given forces (8 atoms, 1,210 three-phonon q-points): 2.2 min on 16 vCPUs (AMD EPYC).", "Together these used 5.6 vCPU-hours."]}}